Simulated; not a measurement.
{"formula": "V3Si", "space_group": "Pm-3n", "property": "the elastic constants, and the bulk, shear and Young's moduli, in a hybrid", "method": {"name": "small strains in a hybrid, starting from the crystal as relaxed in PBE0", "program": "dft", "run_in": "PBE0", "as_run": ["The DFT code strained the relaxed crystal in PBE0. Its stresses are corrected for a coarse k-mesh by runs of r²SCAN. r²SCAN has next to no gap there, so that correction is rough. With unscreened exchange a metal's shear constants may be further off."], "by_quantity": ["elastic constant C₁₁, elastic constant C₁₂, elastic constant C₁₃, elastic constant C₃₃, elastic constant C₄₄, elastic constant C₆₆: PBE0; from a calculation that gave no moduli"], "in_general": "The crystal is strained slightly along each independent direction, in the hybrid that relaxed it and its own magnetic order. Each cell's atoms are relaxed on a coarse k-mesh, and r²SCAN's change of stress on a fine one corrects for that, except in a magnetic or correlated insulator, or where a strain nearly closes r²SCAN's gap. The moduli are Hill's means at 0 K. The DFT code relaxes the crystal and each strained cell's atoms, and gives the stresses. Our own scripts combine them and fit the constants."}, "caution": "Some of these results are doubtful; see the notes after them.", "structure": {"cell": {"a": 4.661}, "sites": [["V", "6c", 0.25, 0, 0.5], ["Si", "2a", 0, 0, 0]], "relaxed_in": "PBE0", "starting_structure": "a measured one from the Crystallography Open Database"}, "values": {"bulk_modulus_in_GPa": null, "shear_modulus_in_GPa": null, "Young's_modulus_in_GPa": null}, "notes_on_the_results": {"notes": ["The DFT code strained the relaxed crystal in PBE0. Its stresses are corrected for a coarse k-mesh by runs of r²SCAN. r²SCAN has next to no gap there, so that correction is rough. With unscreened exchange a metal's shear constants may be further off.", "Elastic constants in GPa (atoms relaxed under strains of about 2%): C₁₁ = 168, C₁₂ = 221, C₄₄ = 46.2.", "The crystal is mechanically unstable, and has no moduli: a strain in the proportions ε₁ = ε₂ = −0.5, ε₃ = 1 lowers its energy.", "With 256 k-points on the coarse mesh in place of 108, it isn't clearly stable either."], "on_the_method": {"caveats": ["The crystal is mechanically unstable, and has no moduli: a strain in the proportions ε₁ = ε₂ = −0.5, ε₃ = 1 lowers its energy.", "With 256 k-points on the coarse mesh in place of 108, it isn't clearly stable either."]}}, "run_times": {"this_calculation": ["r²SCAN relaxation in a fixed cell for the elastic constants, 3 runs (8 atoms, 15×15×15 k-mesh): from 7 s (1 step) to 73 s (6 steps) on 16 vCPUs (AMD EPYC), summing to 2.4 min.", "PBE0 relaxation in a fixed cell for the elastic constants, 2 runs (8 atoms, 108 k-points, 5 steps): 2.5 to 2.7 min each on 16 vCPUs (Intel Xeon).", "r²SCAN single point for the elastic constants, 4 runs (8 atoms): from 3 s (108 k-points) to 8 s (256 k-points) on 4 vCPUs (Intel Xeon), summing to 21 s.", "r²SCAN single point for the elastic constants, 2 runs (8 atoms, 15×15×15 k-mesh): 12 to 13 s each on 16 vCPUs (AMD EPYC).", "PBE0 single point for the elastic constants, 2 runs (8 atoms, 256 k-points): 47 to 51 s each on 16 vCPUs (AMD EPYC).", "Together these used 2.6 vCPU-hours."]}}